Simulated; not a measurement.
{"material": "amorphous Ge₂₃Sb₁₈Te₄₈Se₁₁", "nominal_atomic_percent": {"Ge": 23.0, "Sb": 18.0, "Se": 11.0, "Te": 48.0}, "how_its_cells_were_made": "A learned potential (a NEP) cooled 6 melts of about 100 atoms (starting temperature 1200 K) at 0.7 to 2.1 K/ps, under 0.3 GPa, and another, PET-MAD, annealed them. VASP, in r²SCAN+rVV10 without spin, then relaxed each glass's atoms and volume at 0 K. The melts were cooled under a load, which was chosen to bring six trial glasses near their measured densities. So fast a quench leaves more disorder than a real glass has, and the composition may really crystallise or unmix.", "cell": "Number 5 of 6. One cell's values scatter about the glass's.", "atoms_in_the_cell": {"Ge": 23, "Sb": 18, "Se": 11, "Te": 48}, "structure": {"method": "A learned potential's quench, last relaxed in r²SCAN+rVV10 by our DFT code.", "cubic_cell_side_angstrom": 14.895, "positions_angstrom": {"Ge": [[5.53, 5.25, 14.2], [11.49, 3.21, 11.67], [8.5, 5.72, 10.65], [10.54, 4.48, 4.47], [10.92, 5.58, 11.3], [7.38, 2.19, 0.85], [0.91, 11.75, 7.33], [5.23, 4.49, 8.86], [3.21, 10.34, 12.92], [3.56, 10.77, 4.28], [11.4, 9.75, 5.18], [12.46, 10.03, 8.15], [4.37, 10.07, 6.63], [12.58, 3.25, 8.51], [11.38, 4.42, 0.43], [1.25, 4.74, 9.2], [7.78, 14.71, 7.67], [1.45, 13.43, 2.55], [0.49, 2.63, 6.4], [10.81, 11.86, 1.83], [13.86, 6.21, 12.65], [4.71, 7.65, 2.67], [5.62, 5.24, 11.67]], "Sb": [[8.68, 7.42, 3.36], [3.31, 5.94, 5.97], [5.77, 12.56, 9.8], [14.41, 4.56, 3.38], [8.45, 3.51, 7.32], [1.82, 2.95, 13.73], [14.25, 12.81, 14.73], [8.71, 11.01, 8.11], [14.47, 0.16, 11.11], [3.27, 14.03, 13.98], [4.0, 0.02, 7.1], [2.14, 6.67, 14.67], [7.54, 11.03, 3.46], [1.1, 8.37, 10.32], [9.11, 13.72, 14.85], [7.51, 0.02, 3.57], [11.59, 11.75, 12.0], [1.0, 9.91, 3.95]], "Se": [[10.84, 2.54, 13.82], [9.13, 8.93, 5.48], [10.72, 2.05, 9.75], [9.58, 12.64, 3.97], [9.22, 0.95, 6.23], [1.22, 11.4, 1.31], [3.36, 9.5, 10.61], [9.25, 1.32, 2.09], [12.9, 8.38, 6.47], [3.33, 6.23, 8.6], [4.68, 10.07, 2.29]], "Te": [[1.89, 2.02, 8.53], [3.67, 13.42, 3.88], [5.45, 7.79, 5.54], [5.31, 12.12, 12.61], [8.84, 13.4, 9.72], [1.45, 12.46, 12.43], [12.94, 6.61, 10.03], [0.23, 8.63, 12.99], [2.42, 5.2, 12.09], [11.58, 11.96, 6.59], [14.77, 5.12, 6.76], [13.48, 14.23, 8.61], [12.5, 10.55, 14.39], [14.36, 13.34, 4.25], [6.58, 9.88, 9.56], [4.77, 7.79, 14.48], [5.87, 1.17, 8.96], [10.92, 4.94, 7.06], [14.13, 2.94, 11.51], [12.27, 2.66, 3.73], [12.21, 14.43, 12.81], [11.36, 6.59, 3.17], [7.84, 4.75, 0.52], [1.93, 7.44, 2.92], [1.78, 9.16, 6.82], [13.0, 1.3, 6.54], [6.77, 12.95, 1.45], [7.22, 0.62, 13.63], [6.26, 12.98, 6.41], [7.38, 6.23, 8.28], [1.4, 2.48, 3.96], [3.52, 4.25, 0.9], [4.93, 3.64, 6.18], [12.59, 13.98, 2.21], [8.89, 11.67, 12.86], [5.4, 1.73, 2.43], [7.66, 3.4, 11.43], [14.23, 4.52, 0.54], [10.41, 9.24, 9.57], [7.33, 7.36, 12.28], [2.84, 12.96, 8.89], [3.58, 1.3, 12.2], [1.11, 0.47, 0.79], [14.52, 10.89, 9.62], [11.28, 6.67, 13.66], [12.37, 9.92, 2.83], [8.62, 9.45, 1.36], [7.91, 4.2, 4.63]]}}, "density": {"method": "The volume that VASP's r²SCAN+rVV10 gave after the learned potential's quench.", "known_error": "It was about 4% under the measured density in 32 chalcogenide glasses and films.", "g_per_cm3": 5.45}, "thermal_conductivity": {"method": "Calculated by the harmonic theory of Allen and Feldman, in r²SCAN+rVV10 without spin, by our plane-wave PAW DFT code. That relaxed the cell's atoms again at its volume, to 0.003 eV/Å, and found its force constants by perturbation theory, at 300 eV and Γ. They were interpolated to 4×4×4 wavevectors, with the long-ranged forces of the Born charges. A mode's diffusivity sums its couplings to the others by the heat flux, and we gave that sum's delta function a Gaussian's standard deviation of 0.3 meV, which is four spacings of the lower half of the modes. The modes have Bose–Einstein statistics, and the structure is frozen at every temperature. Anharmonicity, the long free paths of sound waves, any electrons' heat and a film's interfaces are left out.", "known_error": "It usually reads low, and it failed its check on changes. For about 35 chalcogenide glasses and films at room temperature, it gave a median of about 0.75 of the measured value, and 0.6 to 1.15 for eight in ten. Most bulk selenides read about 0.7, as did Ge₂Sb₂Te₅, the best-measured film, while one laboratory's films and two Te-rich glasses mostly read high. It followed the changes among bulk Ge–Ga–Se glasses, but among like tellurides it did worse than assuming none. Other temperatures are unchecked, and many such glasses soften or crystallise below 600 K.", "at_300_k_w_per_m_k": 0.144, "along_x_y_and_z_at_300_k_w_per_m_k": [0.151, 0.131, 0.152], "by_temperature_w_per_m_k": {"100 K": 0.135, "150 K": 0.14, "200 K": 0.143, "250 K": 0.144, "300 K": 0.144, "400 K": 0.145, "500 K": 0.145, "600 K": 0.146}}, "dielectric_response": {"method": "Perturbation theory in r²SCAN+rVV10 by our DFT code, on one shifted k-point, with the ions' part from the harmonic modes at Γ. One soft mode can dominate that part in a cell.", "known_error": "These weren't checked against measurements, and defect levels in a quenched cell's gap can inflate them. In 99 chalcogenide cells the electronic constant was a median 6% above that of a method in VASP, and the static one 9%. In this cell, the program warned that the k-points may be too few for this response.", "electronic_dielectric_constant": 16.0, "static_dielectric_constant": 31.6, "mean_born_charges_e": {"Ge": 2.06, "Sb": 3.25, "Se": -2.31, "Te": -1.67}}, "notes_on_the_results": {"remarks": ["3 of the 6 melts showed Bragg peaks at first, and ended amorphous only when cooled again, faster."]}, "run_times": ["r²SCAN+rVV10 relaxation, perturbation theory with a field and Allen–Feldman sums in our DFT code (100 atoms): 2,914 s on 16 vCPUs (AMD EPYC)."]}